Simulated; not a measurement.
{"formula": "SnS", "space_group": "Cmcm", "property": "band gap", "method": {"name": "HSE06, without phonons or spin–orbit coupling, but for the values that name the coupling", "program": "dft"}, "notes": ["HSE06's band edges were sought on its k-mesh, at points where the ground state's bands lie at or near their edges, and where its own levels pointed to a narrower gap. So a place that symmetry doesn't fix is usually taken from those bands, and is only rough.", "The change that spin–orbit coupling makes to the gap is from HSE06 made self-consistent with it.", "Coordinates of k are in the reciprocal axes of the conventional cell.", "The remaining notes are on the crystal's structure and ground state.", "A real form can lie above another if it is made at high pressure or temperature. DFT can also misrank two forms, as r²SCAN puts rutile above anatase, and hcp Co above bcc."], "structure": {"cell": {"a": 4.062, "b": 11.566, "c": 4.063}, "sites": [["Sn", "4c", 0, 0.1251, 0.25], ["S", "4c", 0, 0.3476, 0.25]], "relaxed_in": "r²SCAN+rVV10", "starting_structure": "a calculated one from the Materials Project"}, "values": {"band_gap_eV": 0.56, "gap_type": "indirect", "valence_top_at": "near k = (0.42, 1, 0)", "conduction_bottom_at": "zone-boundary point k = (0, 1, 0)", "least_direct_gap_eV": 1.11, "least_direct_gap_at": "near k = (0, 1, 0.32)", "band_gap_with_spin_orbit_eV": 0.55, "least_direct_gap_with_spin_orbit_eV": 1.07}, "measured": ["Measured on SnS (alpha-SnS, orthorhombic Pnma): band gap 1.05 eV.", "Measured on SnS (Pnma): band gap 1.01 eV (powder, diffuse reflectance spectroscopy).", "Measured on SnS (orthorhombic, distorted NaCl): band gap 1.09 eV (300 K, direct).", "Measured on SnS (orthorhombic layered, Pnma): smallest direct gap 1.33 eV (single crystal, 300 K, spectroscopic ellipsometry).", "Measured on SnS (orthorhombic, Pnma): smallest direct gap 1.3 eV.", "Measured on SnS (Pnma): smallest direct gap 1.23 eV (20 K, photoreflectance)."], "ground_state": {"method": "r²SCAN+rVV10", "program": "dft", "energy_above_hull_meV_per_atom": 23, "band_gap_eV": 0.3, "band_gap_with_spin_orbit_eV": 0.28, "magnetic_order": "none"}, "notes_on_the_results": {"notes": ["The remaining notes are on the crystal's structure and ground state.", "The crystal lies 23 meV per atom above another structure of this formula, a measured one (COD 8104281) in space group Pnma."], "on_the_method": {"known_error": "In our tests on 27 semiconductors to which it gave under 1 eV, HSE06 missed the measured gap by 0.2 eV on average."}}, "run_times": {"this_property": ["HSE06 single point with band energies, 2 runs (4 atoms): 5 s (36 k-points, bands at 2 k-points) and 97 s (300 k-points, bands at 5 k-points) on 16 vCPUs.", "HSE06+SOC single point with band energies (4 atoms, 36 k-points, bands at 2 k-points): 36 s on 16 vCPUs (Intel Xeon).", "Together these used 37 vCPU-minutes."]}}